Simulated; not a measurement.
{"formula": "V2B3", "space_group": "Cmcm", "property": "shifts of the vibrations at Γ with pressure", "method": {"name": "harmonic modes at Γ, from force constants by perturbation theory in r²SCAN, in cells with 2% less and more volume, with the shape and atoms relaxed", "program": "The DFT code, with our own scripts for the modes and their slopes", "known_error": "In our only test on a metal, Sb, the slope was nearly twice the measured one, while in 14 insulators without moments, half of 62 measured slopes, all under 10 cm⁻¹ per GPa, were met within 0.4."}, "notes": ["A Grüneisen parameter is −d ln ν/d ln V, and a slope is that times the frequency over the bulk modulus, both at zero pressure and 0 K.", "In our tests, two codes' Grüneisen parameters differed by up to 0.15 for lines above 170 cm⁻¹, and mostly by up to 0.4 for those from 90 to 150, and none under 90 was compared.", "The k-points can move a metal's low modes far: in our tests a denser mesh raised one by half in one metal, and made a large imaginary one real in another."], "caution": "Some of these results are doubtful; see the notes after them.", "structure": {"cell": {"a": 3.022, "b": 18.337, "c": 2.97}, "sites": [["V", "4c", 0, 0.0706, 0.25], ["V", "4c", 0, 0.7949, 0.25], ["B", "4c", 0, 0.3823, 0.25], ["B", "4c", 0, 0.4764, 0.25], ["B", "4c", 0, 0.669, 0.25]], "relaxed_in": "r²SCAN", "starting_structure": "a measured one from the Crystallography Open Database"}, "values": {"highest_mode_slope_cm-1_per_GPa": 4.2, "highest_mode_gruneisen_parameter": 1.31, "least_gruneisen_parameter_of_modes_from_50_cm-1": 1.09, "modes": [{"frequency_cm-1": 192, "symmetry": "B1g", "allowed_in": "Raman", "gruneisen_parameter": 1.7, "slope_cm-1_per_GPa": 1.1, "kinetic_energy_and_motion": "V 84%, B 16%"}, {"frequency_cm-1": 210, "symmetry": "B3g", "allowed_in": "Raman", "gruneisen_parameter": 1.26, "slope_cm-1_per_GPa": 0.9, "kinetic_energy_and_motion": "V 84%, B 16%"}, {"frequency_cm-1": 226, "symmetry": "B1u", "allowed_in": "infrared", "gruneisen_parameter": 1.3, "slope_cm-1_per_GPa": 1.0, "kinetic_energy_and_motion": "V 91%"}, {"frequency_cm-1": 232, "symmetry": "B3u", "allowed_in": "infrared", "gruneisen_parameter": 1.53, "slope_cm-1_per_GPa": 1.2, "kinetic_energy_and_motion": "V 87%"}, {"frequency_cm-1": 284, "symmetry": "Ag", "allowed_in": "Raman", "gruneisen_parameter": 1.81, "slope_cm-1_per_GPa": 1.8, "kinetic_energy_and_motion": "V 98%"}, {"frequency_cm-1": 287, "symmetry": "B3g", "allowed_in": "Raman", "gruneisen_parameter": 1.68, "slope_cm-1_per_GPa": 1.7, "kinetic_energy_and_motion": "V 99%"}, {"frequency_cm-1": 293, "symmetry": "B1g", "allowed_in": "Raman", "gruneisen_parameter": 1.78, "slope_cm-1_per_GPa": 1.8, "kinetic_energy_and_motion": "V 94%"}, {"frequency_cm-1": 308, "symmetry": "B2u", "allowed_in": "infrared", "gruneisen_parameter": 1.51, "slope_cm-1_per_GPa": 1.6, "kinetic_energy_and_motion": "V 98%"}, {"frequency_cm-1": 345, "symmetry": "Ag", "allowed_in": "Raman", "gruneisen_parameter": 1.72, "slope_cm-1_per_GPa": 2.0, "kinetic_energy_and_motion": "V 99%"}, {"frequency_cm-1": 496, "symmetry": "B1u", "allowed_in": "infrared", "gruneisen_parameter": 1.55, "slope_cm-1_per_GPa": 2.6, "kinetic_energy_and_motion": "B 77%, V 23%"}, {"frequency_cm-1": 516, "symmetry": "B3u", "allowed_in": "infrared", "gruneisen_parameter": 1.8, "slope_cm-1_per_GPa": 3.2, "kinetic_energy_and_motion": "B 81%, V 19%"}, {"frequency_cm-1": 519, "symmetry": "B3g", "allowed_in": "Raman", "gruneisen_parameter": 1.44, "slope_cm-1_per_GPa": 2.6, "kinetic_energy_and_motion": "B 84%, V 16%"}, {"frequency_cm-1": 521, "symmetry": "B2u", "allowed_in": "infrared", "gruneisen_parameter": 1.54, "slope_cm-1_per_GPa": 2.8, "kinetic_energy_and_motion": "B 76%, V 24%"}, {"frequency_cm-1": 528, "symmetry": "B1g", "allowed_in": "Raman", "gruneisen_parameter": 1.34, "slope_cm-1_per_GPa": 2.4, "kinetic_energy_and_motion": "B 94%"}, {"frequency_cm-1": 539, "symmetry": "B1u", "allowed_in": "infrared", "gruneisen_parameter": 1.15, "slope_cm-1_per_GPa": 2.1, "kinetic_energy_and_motion": "B 90%"}, {"frequency_cm-1": 560, "symmetry": "B3u", "allowed_in": "infrared", "gruneisen_parameter": 1.19, "slope_cm-1_per_GPa": 2.3, "kinetic_energy_and_motion": "B 98%"}, {"frequency_cm-1": 564, "symmetry": "Ag", "allowed_in": "Raman", "gruneisen_parameter": 1.42, "slope_cm-1_per_GPa": 2.8, "kinetic_energy_and_motion": "B 98%"}, {"frequency_cm-1": 570, "symmetry": "B1g", "allowed_in": "Raman", "gruneisen_parameter": 1.49, "slope_cm-1_per_GPa": 2.9, "kinetic_energy_and_motion": "B 86%"}, {"frequency_cm-1": 575, "symmetry": "B1g", "allowed_in": "Raman", "gruneisen_parameter": 1.1, "slope_cm-1_per_GPa": 2.2, "kinetic_energy_and_motion": "B 99%"}, {"frequency_cm-1": 582, "symmetry": "B3u", "allowed_in": "infrared", "gruneisen_parameter": 1.51, "slope_cm-1_per_GPa": 3.0, "kinetic_energy_and_motion": "B 84%, V 16%"}, {"frequency_cm-1": 664, "symmetry": "B2u", "allowed_in": "infrared", "gruneisen_parameter": 1.27, "slope_cm-1_per_GPa": 2.9, "kinetic_energy_and_motion": "B 99%"}, {"frequency_cm-1": 755, "symmetry": "Ag", "allowed_in": "Raman", "gruneisen_parameter": 1.09, "slope_cm-1_per_GPa": 2.8, "kinetic_energy_and_motion": "B 99%; stretches B–B"}, {"frequency_cm-1": 851, "symmetry": "B3g", "allowed_in": "Raman", "gruneisen_parameter": 1.4, "slope_cm-1_per_GPa": 4.1, "kinetic_energy_and_motion": "B 99%; stretches B–B"}, {"frequency_cm-1": 857, "symmetry": "B1u", "allowed_in": "infrared", "gruneisen_parameter": 1.38, "slope_cm-1_per_GPa": 4.0, "kinetic_energy_and_motion": "B 99%; stretches B–B"}, {"frequency_cm-1": 905, "symmetry": "B2u", "allowed_in": "infrared", "gruneisen_parameter": 1.31, "slope_cm-1_per_GPa": 4.1, "kinetic_energy_and_motion": "B 99%; stretches B–B"}, {"frequency_cm-1": 931, "symmetry": "B3g", "allowed_in": "Raman", "gruneisen_parameter": 1.36, "slope_cm-1_per_GPa": 4.4, "kinetic_energy_and_motion": "B 100%; stretches B–B"}, {"frequency_cm-1": 935, "symmetry": "Ag", "allowed_in": "Raman", "gruneisen_parameter": 1.31, "slope_cm-1_per_GPa": 4.2, "kinetic_energy_and_motion": "B 100%; stretches B–B"}], "bulk_modulus_GPa": 291, "percent_change_of_axes_for_1_percent_of_volume": {"a": 0.4, "b": 0.3, "c": 0.3}}, "ground_state": {"method": "r²SCAN", "program": "dft", "energy_above_hull_meV_per_atom": 0, "magnetic_order": "none"}, "notes_on_the_results": {"notes": ["If it's really a metal, free electrons largely hide the infrared lines.", "A separate calculation of its harmonic spectrum, by frozen waves, found no imaginary mode at its own wavevectors."]}, "run_times": {"this_property": ["r²SCAN relaxation in a fixed cell, 6 runs (10 atoms, 1,056 k-points): from 6 s (1 step) to 13 s (3 steps) on 16 vCPUs (AMD EPYC), summing to 61 s.", "r²SCAN DFPT Γ-point phonons with their ground state, 3 runs (10 atoms, 1,056 k-points): 10 min each on 16 vCPUs (AMD EPYC), summing to 31 min.", "Together these used 8.5 vCPU-hours."]}}